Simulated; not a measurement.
{"formula": "Cu2CdGeTe4", "space_group": "I-42m", "property": "dielectric response", "method": {"name": "r²SCAN perturbation theory for the field, and r²SCAN+rVV10 finite displacements for the vibrations, at 0 K", "program": "dft", "known_error": "In our tests against measurements, in r²SCAN, electronic permittivities were typically 5% off (81 crystals)."}, "notes": ["The remaining notes are on the crystal's structure and ground state.", "r²SCAN+rVV10 puts Cu's and Ag's filled d levels too high, so such a compound's gap is typically 0.6 to 1.1 eV too narrow, and can close.", "With spin–orbit coupling a gap in r²SCAN+rVV10 is usually too narrow, so it needn't be nearer the real one than the gap without."], "caution": "Some of these results are doubtful; see the notes after them.", "values": {"static_permittivity": null, "electronic_permittivity": null, "ionic_permittivity": null, "refractive_index": null, "principal_refractive_indices": null, "birefringence": null, "reflectance_below_the_gap": null, "electronic_polarisability_Å3_per_formula_unit": null, "static_permittivity_tensor": null, "electronic_permittivity_tensor": null, "born_charges_e": null, "infrared_active_frequencies_cm-1": null, "permittivity_that_each_adds": null, "other_optical_frequencies_cm-1": null, "highest_polar_longitudinal_frequency_cm-1": null}, "structure": {"cell": {"a": 6.151, "c": 11.918}, "sites": [["Cu", "4d", 0, 0.5, 0.25], ["Cd", "2a", 0, 0, 0], ["Ge", "2b", 0, 0, 0.5], ["Te", "8i", 0.2359, 0.2359, 0.3622]], "relaxed_in": "r²SCAN+rVV10", "starting_structure": "a calculated one from the Materials Project"}, "ground_state": {"method": "r²SCAN+rVV10", "program": "dft", "energy_above_hull_meV_per_atom": 13, "magnetic_order": "none"}, "notes_on_the_results": {"notes": ["The numbers that follow are only as calculated, and are too unsure to count as results. In r²SCAN+rVV10 the least direct gap is only 0.20 eV, which is too small for us to rely on the response to a field. The response to a field didn't converge with the k-points. The DFT code puts the error of ε∞ at 14.", "Electronic permittivity ε∞, with the ions held: 14.26 in the plane of a and b and 16.46 along c, with a mean of 14.99. Well below the gap and above the vibrations, the mean gives a refractive index of 3.872, and the birefringence is 0.281, with the higher index for a field along c.", "Born charges in e, as means over directions: Cu +0.79 (principal values +0.52, +0.93 and +0.93), Cd +2.42, Ge +2.17 (principal values +1.96, +1.96 and +2.59), Te −1.54 (principal values −2.39, −1.25 and −0.99).", "Static permittivity, with the ions free and the cell held: 16.2 in the plane of a and b and 17.8 along c, with a mean of 16.8. Of the 1.76 that the ions add to the mean permittivity, 0.49 comes from the vibration at 134 cm⁻¹ (kinetic energy 47% Cd, 26% Te and 26% Cu), 0.33 from that at 163 cm⁻¹ (59% Cu and 34% Te) and 0.29 from that at 209 cm⁻¹ (70% Ge and 30% Te). The polar vibrations' mean frequency, weighted by what each adds and taken over inverse squares, is 162 cm⁻¹. That leaves out those under 134 cm⁻¹, which together add only 0.08.", "Optical vibrations at Γ, without the longitudinal shift, in cm⁻¹: 41* (×2), 64, 65*, 74* (×2), 131, 134* (×2), 136, 142*, 143, 161*, 163* (×2), 172, 177* (×2), 209* (×2), 227*. Those marked * are infrared-active. The lowest optical vibration's kinetic energy is 49% Te, 28% Cd and 21% Cu, and the highest one's 74% Ge and 25% Te. With the field that a long polar wave brings, the highest frequency in any direction is 231 cm⁻¹.", "Spin–orbit coupling closes the gap in r²SCAN+rVV10, so these values, which leave it out, may be far off."]}, "run_times": {"this_property": ["r²SCAN+rVV10 finite-difference Γ-point phonons with their ground state (8 atoms, 200 k-points): 6.1 min on 16 vCPUs (Intel Xeon).", "r²SCAN DFPT permittivity and Born charges with their ground state (8 atoms, 200 k-points, 800-point k-mesh for the field's response in a reduced basis): 5.7 min on 16 vCPUs (Intel Xeon).", "r²SCAN DFPT permittivity and Born charges with their ground state (8 atoms, 800 k-points, 1,920-point k-mesh for the field's response in a reduced basis): 8.9 min on 32 vCPUs (AMD EPYC).", "Together these used 7.9 vCPU-hours."]}}